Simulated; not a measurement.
{"material": "amorphous SiO₂/largely crystalline HfO₂ with an oxide layer of 75% Sn and 25% Tm", "family": "dipole layers between amorphous silica and largely crystalline hafnia", "design": {"dopant": "Sn", "codopant": "Tm", "share": 25}, "added_cations_1e14_per_cm2": {"Sn": 5.44, "Tm": 1.81}, "method": "Learned potentials made this structure. NEP89 quenched the two films, and PET-MAD relaxed them, and then, with every mass set to 25 u, melted the middle of the stack at 5000 K, held it at 3200 K for 4.5 ps, cooled it to 1400 K in 9 ps and then to 100 K, and relaxed it. r²SCAN in our DFT code at 500 eV (PAW, Γ point, dipole correction) then relaxed it for up to 12 steps, towards 0.12 eV/Å. Atoms tagged 0 stayed where the potentials put them, and those tagged 2 moved as one body. The undoped stacks' and crystalline oxides' values were calculated beforehand in our DFT code, with the same PAW files. A threshold shift is the vacuum step of a blank, which is the same stack with a layer of HfO₂, less this stack's. The learned potential is poor for open 4f shells, so it melted Lu in place of Tm, and only the DFT relaxation tells the two apart. There Tm is trivalent, with its 4f electrons held in the core, so their levels are left out of the gap.", "check_against_measurements": "This method missed its check: for six elements, differences between mean shifts were 0.32 V off, where 0.25 was allowed and predicting no change gives 0.44. That supports a large change's direction, and not its size. The other quantities are unchecked. No measured shift was compared for Sn. No measured shift was compared for Tm.", "limits": "There is no silicon channel, gate metal or fixed charge, and the layer was put at the interface by hand. The potentials have no explicit long-range electrostatics. PET-MAD's energies favour large dipoles more than r²SCAN's do, so it probably exaggerates differences between layers. The slab's free faces can set its gap. The melt's height is fixed by an assumed volume for each oxide, which the added thickness mostly repeats.", "note": "This is one small glass. Its step scatters from glass to glass by 0.6 to 1.2 V, depending on the layer, so only the mean of many is a prediction. A state's shares are as our DFT code divides it among the atoms, and another division would give other shares.", "caution": "Some of these results are doubtful; see the notes after them.", "zero_of_the_shifts": "The blank only adds HfO₂ to HfO₂, which should shift nothing, yet its vacuum step lies 0.26 ± 0.05 V from that of the stack with no layer, for an unknown cause. So the zero of these shifts is unsure by about that much, and those from the blank were mostly more negative than the measured ones. This layer's mean shift is negative from the blank and positive from the stack with no layer, so the calculation doesn't show which way it moves a threshold.", "threshold_shift_of_all_cells_V": {"mean": -0.07, "standard_error": 0.075, "cells": 117, "mean_from_the_stack_with_no_layer": 0.19}, "r2SCAN": {"vacuum_step_hafnia_less_silica_eV": -1.211, "slab_gap_eV": 2.463, "highest_filled_state_shares": {"Si": 0.0, "O": 0.95, "Hf": 0.01, "Sn": 0.01, "Tm": 0.02}, "lowest_empty_state_shares": {"Si": 0.02, "O": 0.55, "Hf": 0.05, "Sn": 0.38, "Tm": 0.0}, "threshold_shift_V": -0.194, "largest_force_left_eV_per_angstrom": 0.076, "dopants": {"Sn": {"effective_coordination_number": 5.14, "oxygen_bond_angstrom": 2.038, "share_of_its_oxygens_on_Si": 0.19, "share_of_its_oxygens_on_Hf": 0.74}, "Tm": {"effective_coordination_number": 5.83, "oxygen_bond_angstrom": 2.258, "share_of_its_oxygens_on_Si": 0.08, "share_of_its_oxygens_on_Hf": 0.85}}, "Si_O_Si_bridges": 45, "oxygens_on_one_Si": 6, "O_O_bonds": 0}, "structure_from_the_learned_potentials": {"cell_angstrom": [10.5, 10.5, 29.0], "elements": "Si O Si O O Si Si O Si O O O O Si O Si O O O O Si O Si O O Si Si Si O O O O Si O O Si O O O Si O O O Si O Si O O O O O O O Si Si O O O O O O O Si Si Si O Si O O Si O O O Hf O O O Hf Hf O Hf O O O O O O O O O O Hf O O O Hf O O O Hf O O O O O Hf O O O Hf O Hf O Hf Hf O Hf O O O O O Hf Hf O Hf Hf O O O Hf O Hf Hf O O Hf O O O Hf O Hf Hf O O O O Sn O Sn O O Tm O O O O Sn O Sn O O Tm Sn O Sn", "tags": "00001100011011111111101000011110101011010100110101001100111000000000110012211121221212212221111111212211222122122122121112221111221221122122211111111111111111111111111", "positions_angstrom": [[4.75, 7.036, 8.486], [2.42, 5.132, 5.74], [0.911, 1.338, 6.005], [9.968, 1.146, 5.236], [8.438, 0.588, 11.817], [7.238, 5.574, 9.132], [4.015, 5.354, 6.118], [6.361, 6.863, 8.696], [9.177, 10.267, 5.669], [10.197, 7.486, 9.631], [5.731, 0.559, 11.66], [8.077, 5.046, 7.839], [2.088, 3.74, 12.614], [4.313, 0.667, 10.873], [6.277, 4.589, 10.015], [0.953, 8.877, 12.76], [2.836, 4.336, 10.203], [10.185, 6.07, 11.978], [4.539, 0.823, 9.273], [1.927, 8.891, 9.378], [1.718, 4.836, 9.151], [4.184, 5.686, 7.727], [2.915, 8.454, 10.603], [8.884, 2.545, 7.951], [4.571, 6.675, 5.33], [6.017, 2.934, 6.093], [1.333, 4.062, 6.334], [7.108, 1.258, 11.192], [1.996, 7.914, 11.861], [7.162, 5.135, 12.647], [3.555, 9.806, 11.198], [9.097, 10.41, 7.309], [0.878, 2.773, 13.123], [2.568, 8.235, 5.349], [3.466, 1.953, 11.36], [8.727, 3.839, 6.978], [0.311, 9.838, 11.612], [7.088, 1.199, 9.56], [7.56, 3.459, 5.888], [9.9, 6.084, 10.396], [10.188, 4.301, 6.341], [7.071, 2.782, 11.719], [1.618, 2.688, 5.499], [0.97, 7.788, 8.702], [1.842, 6.394, 8.719], [9.99, 0.655, 11.295], [4.386, 8.223, 7.426], [0.279, 1.945, 11.862], [6.209, 0.022, 7.345], [9.861, 0.772, 9.71], [0.701, 8.116, 7.167], [10.209, 9.089, 5.149], [0.202, 4.807, 9.77], [3.294, 3.56, 11.551], [6.171, 10.5, 5.715], [0.667, 1.459, 7.605], [8.319, 5.948, 10.251], [4.731, 4.157, 12.064], [4.067, 7.461, 9.943], [5.818, 1.536, 5.254], [7.659, 10.104, 5.139], [1.819, 3.884, 7.856], [4.148, 8.184, 5.803], [5.887, 1.155, 8.455], [1.2, 8.951, 5.863], [4.926, 4.071, 5.701], [9.696, 1.158, 8.195], [5.078, 9.391, 5.214], [10.111, 3.576, 13.765], [6.302, 4.202, 11.612], [1.77, 10.483, 5.875], [5.759, 2.565, 7.664], [3.878, 4.349, 16.372], [4.295, 2.465, 23.436], [0.295, 9.468, 21.848], [6.416, 4.192, 20.198], [2.238, 0.748, 16.539], [5.444, 9.554, 19.736], [6.961, 7.715, 22.334], [4.184, 9.656, 18.039], [4.298, 5.964, 23.435], [3.152, 0.716, 23.858], [4.333, 1.956, 14.86], [5.594, 7.713, 23.806], [1.501, 7.648, 20.205], [0.297, 5.967, 21.848], [5.546, 9.467, 21.85], [3.896, 7.411, 16.859], [0.342, 4.215, 23.803], [8.071, 2.465, 22.045], [8.074, 5.965, 22.043], [2.656, 4.155, 18.009], [6.729, 4.021, 15.873], [9.506, 7.598, 19.943], [3.988, 5.184, 19.078], [5.608, 6.009, 19.74], [6.79, 2.22, 18.093], [9.58, 1.818, 18.188], [8.402, 4.215, 23.856], [0.082, 5.872, 19.649], [5.543, 2.466, 21.849], [3.154, 7.716, 23.857], [1.21, 0.69, 20.165], [6.819, 7.777, 20.192], [0.292, 2.464, 21.845], [9.547, 2.464, 23.433], [3.151, 4.216, 23.861], [0.362, 8.023, 16.37], [5.593, 4.214, 23.805], [9.55, 9.464, 23.436], [6.764, 0.695, 20.236], [9.546, 5.964, 23.433], [0.345, 0.716, 23.805], [7.263, 5.867, 16.113], [1.71, 4.215, 22.332], [2.824, 9.466, 22.046], [2.78, 0.68, 18.532], [5.546, 5.964, 21.848], [4.326, 7.764, 19.854], [6.762, 9.428, 18.163], [1.608, 2.405, 18.33], [8.404, 0.717, 23.86], [4.297, 9.465, 23.435], [6.96, 0.715, 22.335], [0.87, 4.106, 16.663], [0.243, 9.296, 19.774], [9.561, 8.934, 15.341], [9.089, 5.868, 15.038], [2.821, 2.466, 22.047], [2.824, 5.964, 22.046], [5.63, 2.322, 19.699], [5.594, 0.717, 23.807], [1.71, 0.714, 22.331], [2.881, 7.797, 18.508], [4.185, 2.461, 18.093], [8.072, 9.466, 22.052], [1.712, 7.715, 22.332], [4.2, 0.747, 20.019], [8.403, 7.712, 23.86], [0.344, 7.716, 23.804], [6.96, 4.215, 22.332], [1.516, 4.242, 20.079], [5.473, 2.516, 16.338], [0.098, 2.663, 19.729], [1.41, 1.862, 14.335], [6.673, 6.403, 17.98], [1.682, 9.416, 18.403], [9.469, 4.265, 19.826], [8.133, 7.862, 18.454], [9.417, 0.354, 15.923], [3.027, 0.46, 14.712], [6.472, 0.651, 16.161], [5.694, 6.624, 15.118], [5.531, 8.997, 16.265], [10.134, 8.297, 13.541], [9.231, 9.648, 18.453], [7.874, 8.116, 16.156], [1.671, 9.734, 13.902], [3.786, 6.08, 15.427], [9.37, 6.193, 17.74], [9.049, 5.118, 13.217], [4.339, 9.534, 14.747], [1.628, 6.106, 18.072], [0.464, 1.965, 16.373], [8.015, 0.649, 17.542], [1.93, 6.152, 14.856], [0.421, 6.024, 16.276]]}, "structure_after_r2SCAN": {"cell_angstrom": [10.5, 10.5, 29.0], "elements": "Si O Si O O Si Si O Si O O O O Si O Si O O O O Si O Si O O Si Si Si O O O O Si O O Si O O O Si O O O Si O Si O O O O O O O Si Si O O O O O O O Si Si Si O Si O O Si O O O Hf O O O Hf Hf O Hf O O O O O O O O O O Hf O O O Hf O O O Hf O O O O O Hf O O O Hf O Hf O Hf Hf O Hf O O O O O Hf Hf O Hf Hf O O O Hf O Hf Hf O O Hf O O O Hf O Hf Hf O O O O Sn O Sn O O Tm O O O O Sn O Sn O O Tm Sn O Sn", "tags": "00001100011011111111101000011110101011010100110101001100111000000000110012211121221212212221111111212211222122122122121112221111221221122122211111111111111111111111111", "positions_angstrom": [[4.75, 7.036, 8.486], [2.42, 5.132, 5.74], [0.911, 1.338, 6.005], [9.968, 1.146, 5.236], [8.434, 0.598, 11.814], [7.23, 5.568, 9.13], [4.015, 5.354, 6.118], [6.361, 6.863, 8.696], [9.177, 10.267, 5.669], [10.193, 7.47, 9.62], [5.729, 0.527, 11.649], [8.077, 5.046, 7.839], [2.084, 3.679, 12.644], [4.31, 0.645, 10.867], [6.266, 4.584, 10.007], [0.894, 8.789, 12.736], [2.789, 4.322, 10.223], [10.205, 5.994, 11.948], [4.542, 0.799, 9.268], [1.928, 8.891, 9.372], [1.697, 4.83, 9.15], [4.184, 5.686, 7.727], [2.906, 8.441, 10.602], [8.884, 2.545, 7.951], [4.571, 6.675, 5.33], [6.017, 2.934, 6.093], [1.333, 4.062, 6.334], [7.098, 1.25, 11.19], [1.974, 7.87, 11.833], [7.143, 5.117, 12.642], [3.535, 9.795, 11.204], [9.097, 10.41, 7.309], [0.874, 2.7, 13.131], [2.568, 8.235, 5.349], [3.479, 1.941, 11.345], [8.727, 3.839, 6.978], [0.228, 9.743, 11.597], [7.086, 1.204, 9.558], [7.56, 3.459, 5.888], [9.885, 6.066, 10.373], [10.188, 4.301, 6.341], [7.034, 2.774, 11.71], [1.618, 2.688, 5.499], [0.97, 7.788, 8.702], [1.841, 6.392, 8.732], [9.984, 0.607, 11.287], [4.386, 8.223, 7.426], [0.34, 1.849, 11.856], [6.209, 0.022, 7.345], [9.864, 0.754, 9.704], [0.701, 8.116, 7.167], [10.209, 9.089, 5.149], [0.16, 4.792, 9.711], [3.271, 3.538, 11.557], [6.171, 10.5, 5.715], [0.667, 1.459, 7.605], [8.301, 5.955, 10.254], [4.703, 4.161, 12.05], [4.064, 7.457, 9.938], [5.818, 1.536, 5.254], [7.659, 10.104, 5.139], [1.819, 3.884, 7.856], [4.148, 8.184, 5.803], [5.887, 1.155, 8.455], [1.2, 8.951, 5.863], [4.926, 4.071, 5.701], [9.696, 1.158, 8.195], [5.078, 9.391, 5.214], [10.069, 3.494, 13.7], [6.274, 4.197, 11.604], [1.77, 10.483, 5.875], [5.759, 2.565, 7.664], [3.784, 4.238, 16.397], [4.236, 2.267, 23.454], [0.236, 9.271, 21.865], [6.241, 4.032, 20.171], [2.173, 0.538, 16.546], [5.409, 9.4, 19.739], [6.902, 7.517, 22.351], [4.201, 9.528, 18.034], [4.239, 5.766, 23.452], [3.093, 0.518, 23.875], [4.259, 1.825, 14.937], [5.535, 7.515, 23.823], [1.443, 7.42, 20.247], [0.238, 5.769, 21.865], [5.486, 9.27, 21.867], [3.73, 7.336, 16.81], [0.283, 4.017, 23.82], [8.012, 2.267, 22.062], [8.014, 5.767, 22.06], [2.565, 4.006, 18.0], [6.694, 3.868, 15.928], [9.462, 7.387, 19.911], [3.775, 5.365, 18.97], [5.511, 5.88, 19.742], [6.75, 2.005, 18.126], [9.531, 1.63, 18.205], [8.342, 4.017, 23.873], [0.009, 5.659, 19.702], [5.484, 2.268, 21.866], [3.094, 7.518, 23.874], [1.152, 0.488, 20.166], [6.783, 7.572, 20.2], [0.233, 2.266, 21.862], [9.488, 2.266, 23.45], [3.092, 4.018, 23.878], [0.213, 7.857, 16.37], [5.534, 4.016, 23.822], [9.491, 9.266, 23.453], [6.723, 0.501, 20.264], [9.487, 5.766, 23.45], [0.286, 0.518, 23.822], [7.222, 5.718, 16.141], [1.651, 4.017, 22.349], [2.764, 9.268, 22.063], [2.736, 0.447, 18.529], [5.487, 5.767, 21.866], [4.294, 7.658, 19.933], [6.745, 9.245, 18.167], [1.575, 2.21, 18.326], [8.345, 0.519, 23.877], [4.238, 9.267, 23.452], [6.901, 0.517, 22.352], [0.804, 3.943, 16.685], [0.222, 9.087, 19.779], [9.466, 8.779, 15.3], [9.031, 5.736, 15.009], [2.762, 2.268, 22.064], [2.765, 5.766, 22.063], [5.575, 2.133, 19.717], [5.534, 0.519, 23.824], [1.651, 0.516, 22.348], [2.864, 7.474, 18.578], [4.159, 2.401, 18.149], [8.013, 9.268, 22.069], [1.653, 7.517, 22.349], [4.14, 0.576, 20.03], [8.344, 7.514, 23.877], [0.285, 7.518, 23.821], [6.9, 4.017, 22.349], [1.485, 4.048, 20.088], [5.45, 2.358, 16.381], [0.081, 2.444, 19.739], [1.377, 1.785, 14.355], [6.525, 6.291, 17.969], [1.698, 9.159, 18.457], [9.43, 4.043, 19.836], [8.076, 7.678, 18.454], [9.357, 0.186, 15.929], [2.974, 0.326, 14.719], [6.433, 0.5, 16.168], [5.612, 6.474, 15.16], [5.463, 8.827, 16.248], [10.095, 8.16, 13.509], [9.199, 9.464, 18.483], [7.775, 7.98, 16.09], [1.596, 9.658, 13.879], [3.697, 5.952, 15.42], [9.149, 5.983, 17.664], [9.04, 5.061, 13.17], [4.301, 9.42, 14.708], [1.436, 5.936, 18.085], [0.414, 1.795, 16.385], [7.976, 0.454, 17.547], [1.826, 5.992, 14.879], [0.311, 5.864, 16.276]]}, "notes_on_the_results": {"known_limit": "Where our DFT code holds a lanthanide's 4f shell in the core, it uses pslibrary's PAW files with an added f projector. That projector was set by agreement with VASP, so a repeat in VASP isn't wholly independent. "}, "run_times": ["melt and quench of 2 cells with the learned potential PET-MAD, 64 runs (167 atoms): 2,134 to 5,450 s each on 4 vCPUs (AMD EPYC, Intel Xeon).", "r²SCAN relaxation in our DFT code, 127 runs (167 atoms): 148 to 1,973 s each on 16 vCPUs (AMD EPYC, Intel Xeon).", "HSE06 single point in our DFT code, 4 runs (167 atoms): 492 to 807 s each on 16 vCPUs (AMD EPYC)."]}